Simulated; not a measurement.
{"formula": "Yb2SnNbO6", "space_group": "C2/m", "property": "electric field gradients and quadrupole couplings", "method": {"name": "r²SCAN", "program": "dft", "known_error": "In our tests on 74 crystals, none a known magnet or with a U, 83 quadrupole couplings lay typically 10% from the measured ones, but small ones can be far off, and in four salts with nearly degenerate d orbitals Fe's Mössbauer splittings were mostly 1.6 to 3 times too large."}, "notes": ["The gradients are for atoms at rest. Vzz is the tensor's principal value of largest size. A coupling is the size of eQVzz/h, for the isotope's tabulated quadrupole moment Q (Stone, IAEA, INDC(NDS)-0833, 2021). A site's number counts its element's sites in the structure's order.", "Spin–orbit coupling is left out, which can move the gradients at and beside Yb and Sn. In our tests it moved some heavy elements' by next to nothing, and Bi's in Bi₂Se₃ by over half.", "The gradients are those of the magnetic state, whose order, uneven filling of the orbitals or slight distortion can give a site a gradient or an asymmetry that the structure's symmetry forbids. Where it makes a site's atoms differ, the largest is given. An NQR line leaves out the hyperfine field of that order, which would split it.", "The remaining notes are on the crystal's structure and ground state.", "r²SCAN binds trivalent Yb too weakly, by about 0.6 eV for each Yb atom beyond its usual error, and divalent YbCl₂ by 0.4, in our tests against measurement. It also puts Yb's filled 4f levels too high, which narrows the gap of a compound of divalent Yb or closes it.", "r²SCAN can give a metal moments that are too large, or that the real one lacks, and can choose the wrong order."], "caution": "Some of these results are doubtful; see the notes after them.", "structure": {"cell": {"a": 10.317, "b": 5.632, "c": 5.496, "beta": 116.58}, "sites": [["Yb", "4i", 0.2463, 0, 0.7032], ["Sn", "2a", 0, 0, 0], ["Nb", "2d", 0, 0.5, 0.5], ["O", "4i", 0.3238, 0, 0.1463], ["O", "8j", 0.0975, 0.257, 0.3705]], "relaxed_in": "r²SCAN", "starting_structure": "a calculated one from the Alexandria database"}, "values": {"sites": {"Yb": {"Vzz_1e21_V_per_m2": null}, "Sn": {"Vzz_1e21_V_per_m2": 15.5, "asymmetry": 0.48}, "Nb": {"Vzz_1e21_V_per_m2": -6.88, "asymmetry": 0.69, "Vzz_axis": "at 23° to its shortest bond (to O)", "isotope": "93Nb", "quadrupole_coupling_size_MHz": 53.2, "highest_NQR_line_MHz": 8.52}, "O1": {"Vzz_1e21_V_per_m2": -2.23, "asymmetry": 0.17, "isotope": "17O", "quadrupole_coupling_size_MHz": 1.38, "highest_NQR_line_MHz": 0.411}, "O2": {"Vzz_1e21_V_per_m2": -1.58, "asymmetry": 0.49, "isotope": "17O", "quadrupole_coupling_size_MHz": 0.98, "highest_NQR_line_MHz": 0.282}}}, "ground_state": {"method": "r²SCAN", "program": "dft", "energy_above_hull_meV_per_atom": 245, "magnetic_order": "ferromagnetic", "kind_of_order_is_decided_in_this_method": false}, "notes_on_the_results": {"notes": ["In 10²¹ V/m², Vzz comes out as −17.9 (asymmetry 0.44) at Yb. That isn't given as a value, since the f shell may be partly filled, and this calculation can't be relied on for which of its orbitals are filled.", "By Löwdin's projections, Nb's d orbitals hold 3.06 electrons, and dxy + dx²−y² − (dxz + dyz)/2 − dz² is −0.08, with z along the axis of Vzz. These counts move charge from anions to cations, so they compare only between sites with like neighbours, and to about 0.03 electron. A positive imbalance makes Vzz more positive, but uneven p orbitals, which aren't counted, often outweigh it.", "At Sn, O1 and O2, a coarser mesh of k-points may change the gradient by up to a quarter, or by 0.04 × 10²¹ V/m² where it is small.", "The remaining notes are on the crystal's structure and ground state.", "The crystal's relaxation moved far from the starting structure.", "The magnetic order is undecided, since the lowest states are too close to rank with confidence.", "With an open 4f shell on Yb, the crystal may really have a gap: in our tests r²SCAN left none in NaYbS₂, to which HSE06 gave 2.2 eV."]}, "run_times": {"this_property": ["r²SCAN single point with electric field gradients, 2 runs (10 atoms, spin-polarised): 2.9 min (2,880 k-points) and 3.7 min (1,400 k-points) on 16 vCPUs.", "r²SCAN single point (10 atoms, 750 k-points, spin-polarised): 2.1 min on 16 vCPUs (Intel Xeon).", "Together these used 2.3 vCPU-hours."]}}